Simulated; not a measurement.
{"formula": "C12H8CoN4", "space_group": "C2/c", "property": "effective masses", "method": {"name": "r²SCAN+rVV10 without spin–orbit coupling or phonons, as the bare bands' conductivity masses, averaged over each edge's carriers at 300 K", "program": "The DFT code and BoltzTraP2 26.3.1", "known_error": "We have no test on magnets or on bands as narrow as its electrons', whose masses depend strongly on the functional, and whose real carriers often hop as small polarons."}, "notes": ["A carrier's mass is the harmonic mean over directions.", "The distance to the next band is the least at one k-point, among the states within 0.1 eV of the edge.", "The moments are held in their order, which a real crystal may have lost at 300 K. Another order, even of nearly the same energy, can halve or double a heavy mass.", "Values are capped at 50 mₑ. A heavier mass is only rough, and the interpolation's noise can make it far too light.", "Coordinates of k are in the reciprocal axes of the conventional cell.", "The remaining notes are on the crystal's structure and ground state.", "Without a U, the gap in r²SCAN+rVV10 of a compound with moments on an open d shell can be several times too narrow.", "r²SCAN+rVV10 can choose the wrong magnetic order, or give one to a crystal that really has none."], "caution": "Some of these results are doubtful; see the notes after them.", "structure": {"cell": {"a": 24.737, "b": 5.818, "c": 7.145, "beta": 93.62}, "sites": [["Co", "4e", 0, 0.0514, 0.25], ["C", "8f", 0.0942, 0.3078, 0.3955], ["C", "8f", 0.107, 0.1382, 0.6689], ["C", "8f", 0.135, 0.2527, 0.5331], ["C", "8f", 0.1936, 0.2588, 0.5208], ["C", "8f", 0.2197, 0.4346, 0.4283], ["C", "8f", 0.225, 0.074, 0.5921], ["N", "8f", 0.0464, 0.2215, 0.4416], ["N", "8f", 0.0544, 0.1176, 0.6134], ["H", "8f", 0.0977, 0.3894, 0.2608], ["H", "8f", 0.1224, 0.0718, 0.8028], ["H", "8f", 0.1966, 0.4187, 0.8745], ["H", "8f", 0.2058, 0.0679, 0.1606]], "relaxed_in": "r²SCAN+rVV10", "starting_structure": "a measured one, of the deuterated compound, from the Crystallography Open Database"}, "values": {"electron_mass_mₑ": 20, "electron_masses_by_direction_mₑ": {"along c": 10, "along b": 22, "normal to the bc plane": "over 50"}, "electron_density_of_states_mass_mₑ": 9.1, "effective_density_of_conduction_states_at_300_K_per_cm3": 6.8e+20, "conduction_bottom_at": "zone-boundary point k = (1, 0, 0)", "distance_to_the_next_conduction_band_of_its_spin_eV": 0.14, "hole_mass_mₑ": 2.4, "hole_masses_by_direction_mₑ": {"along a": 0.9, "along b": 13, "normal to the ab plane": 16}, "hole_density_of_states_mass_mₑ": 4.0, "effective_density_of_valence_states_at_300_K_per_cm3": 2e+20, "valence_top_at": "zone-boundary point k = (0, 0, 0.5)", "distance_to_the_next_valence_band_of_its_spin_eV": 0.19}, "ground_state": {"method": "r²SCAN+rVV10", "program": "dft", "energy_above_hull_meV_per_atom": 239, "magnetic_order": "antiferromagnetic"}, "notes_on_the_results": {"notes": ["Electrons, whose edge lies at the zone-boundary point k = (1, 0, 0): 10.1 mₑ along c, 22.1 along b and 450 normal to the bc plane, with a harmonic mean of 20.5. Their density-of-states mass, with all bands and valleys, is 9.06 mₑ. At the edge's own wavevector, the next band of its spin lies 0.30 eV higher. Among the states within 0.1 eV of the edge, that vertical distance falls to about 0.14 eV.", "The gap of these bands, 2.03 eV, is well under HSE06's, 3.68, but HSE06 can overstate the gaps of such compounds, so either may be the nearer.", "The remaining notes are on the crystal's structure and ground state.", "Its volume ends 12% smaller and its cell's b ends 13% shorter than in the measured structure from which it began, which is beyond the usual error."]}, "run_times": {"this_property": ["r²SCAN+rVV10 single point with band energies, 5 runs (50 atoms, 80 k-points, spin-polarised): from 74 s (bands at 39 k-points) to 4.5 min (bands at 264 k-points) on 16 vCPUs (AMD EPYC), summing to 16 min.", "BoltzTraP2, band interpolation and Boltzmann transport (50 atoms, 14 bands, 526 irreducible k-points): 7 s on 4 vCPUs (AMD EPYC).", "Together these used 4.4 vCPU-hours."]}}